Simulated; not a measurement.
{"formula": "MnAu6Al", "space_group": "I4/mmm", "property": "orbital make-up of the electronic states", "method": {"name": "r²SCAN, with Löwdin's projections of the states", "program": "our DFT code", "known_error": "In our tests on 61 crystals, our DFT code and VASP agreed within 0.05 eV on a centre and 1 point on a share nine times in ten, but another choice of orbitals often changes a share by 10 to 60% of itself, and typically moves a centre by 0.1 eV, or by 0.3 for an early metal's d and 0.7 for a metal's p."}, "notes": ["Our DFT code projects the states on free atoms' orbitals, made orthogonal by Löwdin's method, and our own script averages over energy, so counts and shares are approximate.", "A shell's centre is the mean energy of the middle 80% of its filled states, over all its element's atoms, and its marks are the means around their 10% and 90% points. Its count includes its share of the bonds, so a formally empty shell has one too.", "Energies are from the Fermi level, and states are counted down to −12 eV, or −17 for Al 3p. A shell may have gaps between its marks, so its centre is a mean and needn't be a level. Weight in a distant band can pull a mark far out, and the centre too.", "Densities of states are of both spins, and are converged to about 5%, except beside narrow peaks and in dips. Those at the Fermi level are averaged over about 0.1 eV, so beside a steep edge they take in its tail.", "These states are calculated without spin–orbit coupling, which would split Au 5d.", "The remaining notes are on the crystal's structure and ground state.", "r²SCAN can give a metal moments that are too large, or that the real one lacks, and can choose the wrong order."], "caution": "Some of these results are doubtful; see the notes after them.", "structure": {"cell": {"a": 4.577, "c": 12.843}, "sites": [["Mn", "2a", 0, 0, 0], ["Au", "4e", 0, 0, 0.2495], ["Au", "8g", 0, 0.5, 0.1146], ["Al", "2b", 0, 0, 0.5]], "relaxed_in": "r²SCAN", "starting_structure": "a calculated one from the Alexandria database"}, "values": {"filled_shells": {"Mn 3d": {"electrons_per_atom": 5.5, "centre_eV": -3.37, "lower_mark_eV": -5.8, "upper_mark_eV": -1.6}, "Au 5d": {"electrons_per_atom": 9.7, "centre_eV": -4.75, "lower_mark_eV": -6.6, "upper_mark_eV": -2.8}, "Al 3p": {"electrons_per_atom": 2.6, "centre_eV": -4.51, "lower_mark_eV": -7.7, "upper_mark_eV": -0.7}}, "states_at_the_fermi_level_per_eV_per_atom": 0.28, "mean_states_per_eV_per_atom_in_ranges_from_the_fermi_level": {"−1.5 to 0 eV": 0.32, "−0.3 to 0 eV": 0.31, "0 to 0.3 eV": 0.27, "0 to 1.5 eV": 0.31}, "shares_at_the_fermi_level_percent": {"Au 5d": 19, "Al 3p": 16, "Mn 3d": 14, "the rest": 51}, "states_at_the_fermi_level_per_eV_per_atom_of_its_element": {"Mn 3d": 0.31, "Au 5d": 0.071, "Al 3p": 0.36}}, "ground_state": {"method": "r²SCAN", "program": "our DFT code", "energy_above_hull_meV_per_atom": 28, "magnetic_order": "ferromagnetic"}, "notes_on_the_results": {"notes": ["Within 1.5 eV of the Fermi level the density of states, per eV and atom and averaged over about 0.1 eV, is highest (0.43) at +1.45 eV. Within 1.5 eV of the Fermi level it is lowest (0.24) at +0.55 eV.", "The rest of the states lies in shells that aren't named, such as most elements' outer s, or in no orbital, as between the atoms. At the Fermi level it is so large that the named shells are a poor description. Most metals' empty p shells aren't projected on, so their neighbours' counts and shares take in part of that weight.", "The remaining notes are on the crystal's structure and ground state.", "The crystal's relaxation began in space group Fmmm with 8 atoms in the primitive cell, and ended within 0.03 Å of the higher symmetry of space group I4/mmm."]}, "run_times": {"this_property": ["Our DFT code, r²SCAN single point with density of states (8 atoms, 8×8×8 k-mesh, 15×15×15 k-mesh for the density of states, spin-polarised): 38 s on 16 vCPUs (AMD EPYC)."]}}